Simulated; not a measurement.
{"formula": "Ba2AgAl3Ge4", "space_group": "P-4m2", "property": "plasma frequency and Fermi velocity", "method": {"name": "r²SCAN", "program": "The DFT code and BoltzTraP2 26.3.1", "known_error": "In our tests on 28 metals, its plasma frequencies missed the measured ones by 13% in the median and were mostly too high, most of all in the magnets Fe and FeSn, at 1.7 and 2.6 times the measured."}, "notes": ["BoltzTraP2 interpolated the bands from 594 irreducible k-points. The sums over the Fermi surface are at 300 K, without spin–orbit coupling. The plasma frequency is Drude's, unscreened. All electrons are taken to have one mean free path λ, which isn't calculated. Correlations that make electrons heavier are left out."], "structure": {"cell": {"a": 4.682, "c": 10.407}, "sites": [["Ba", "2g", 0, 0.5, 0.2519], ["Ag", "1a", 0, 0, 0], ["Al", "1b", 0.5, 0.5, 0], ["Al", "2g", 0, 0.5, 0.6186], ["Ge", "1c", 0.5, 0.5, 0.5], ["Ge", "1d", 0, 0, 0.5], ["Ge", "2g", 0, 0.5, 0.8656]], "relaxed_in": "r²SCAN", "starting_structure": "a calculated one from the Alexandria database"}, "values": {"plasma_frequency_eV": 4.21, "rms_fermi_velocity_1e5_m_per_s": 8.47, "resistivity_times_mean_free_path_1e-16_ohm_m2": 28.6, "lowest_plasma_frequency_eV": 1.28, "highest_plasma_frequency_eV": 5.08, "resistivity_times_mean_free_path_along_best_axis_1e-16_ohm_m2": 20.6, "resistivity_times_mean_free_path_along_worst_axis_1e-16_ohm_m2": 126}, "ground_state": {"method": "r²SCAN", "program": "dft", "energy_above_hull_meV_per_atom": 67, "magnetic_order": "none"}, "notes_on_the_results": {"notes": ["The plasma frequency is 5.08 eV in the ab plane and 1.28 along c, with a root mean square of 4.21. On their own k-mesh, these sums have 0.22 states per eV and atom at the Fermi level.", "The resistivity times λ is 20.6 × 10⁻¹⁶ Ω m² in the ab plane and 126 along c, with a harmonic mean of 28.6."]}, "run_times": {"this_property": ["r²SCAN single point with band energies (10 atoms, 196 k-points, bands at 40 k-points): 29 s on 4 vCPUs (Intel Xeon).", "r²SCAN single point with band energies, 6 runs (10 atoms, 196 k-points): from 13 s (bands at 105 k-points) to 22 s (bands at 320 k-points) on 16 vCPUs (AMD EPYC), summing to 1.8 min.", "BoltzTraP2, band interpolation and Boltzmann transport, 4 runs (10 atoms): from 7 s (6 bands, 40 irreducible k-points) to 10 s (7 bands, 594 irreducible k-points) on 4 vCPUs (AMD EPYC), summing to 33 s.", "Together these used 32 vCPU-minutes."]}}